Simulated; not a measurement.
{"formula": "RuPt2Al4", "space_group": "R-3m", "property": "optical response and colour of a metal", "method": {"name": "r²SCAN", "program": "dft", "known_error": "In our tests on 21 metals, its reflectance near 633 nm missed the measured one by 4 percentage points in the median, but by 19 to 28 in copper, TiN and AuAl₂, and in an earlier test by 38 in VN."}, "notes": ["The spectrum is that of independent particles, without local fields or spin–orbit coupling. The free electrons' damping isn't calculated, but taken as 0.1 eV. The transitions between bands are smeared by 0.1 eV, and their lifetimes, which would smooth peaks and dips, are left out.", "A reflectance is a flat surface's at normal incidence, and the colour is that of its mirror reflection in daylight. They and ε are means over polarisations. The film is free-standing and has that mean ε, and the sunlight is AM1.5G. The sphere is far smaller than the wavelength, and a value for a range is a mean over photon energy. The dip is the lowest clear local minimum from 390 to 750 nm, and its place is only rough.", "The lowest plasmon is taken as the first energy at which ε₁ rises through zero with an ε₂ under 2, or under 5 if that zero is sharp. The strongest peak of energy loss can lie far higher. Over 8 eV ε₁ often grazes zero, so the plasmon can be many eV wide, and another zero could have counted. Its energy hasn't been tested against measurement."], "structure": {"cell": {"a": 4.213, "c": 20.59}, "sites": [["Ru", "3a", 0, 0, 0], ["Pt", "6c", 0, 0, 0.2502], ["Al", "6c", 0, 0, 0.128], ["Al", "6c", 0, 0, 0.378]], "relaxed_in": "r²SCAN", "starting_structure": "a guess, made by putting other elements into another crystal's structure, and relaxing or resizing it with learned potentials"}, "values": {"unscreened_plasma_energy_of_free_electrons_eV": 4.89, "least_unscreened_plasma_energy_over_polarisations_eV": 3.13, "polarisation_of_plasmon_and_onset": "across c", "lowest_plasmon_eV": 20.47, "interband_onset_eV": null, "reflectance_percent": {"450 nm": 48, "550 nm": 50, "633 nm": 41, "650 nm": 39}, "permittivity_at_633_nm": {"ε1": 6.5, "ε2": 13}, "dip_in_reflectance": {"wavelength_nm": 660, "reflectance_percent": 39}, "interband_ε2": {"0.5 eV": 17, "0.75 eV": 19, "1 eV": 23, "1.25 eV": 22, "1.5 eV": 15, "2 eV": 13, "3 eV": 9.9, "5 eV": 7.7}, "colour_CIELAB": {"L*": 75, "a*": -7, "b*": 0, "C*": 7}, "sunlight_absorbed_by_an_opaque_piece_percent": 47, "daylight_through_a_10_nm_film_percent": 26, "width_of_hyperbolic_range_eV": 0.0, "absorption_of_a_small_sphere_in_water_um2_per_um3": {"400 to 700 nm": 18, "700 to 1350 nm": 8.1}, "mean_interband_ε2_from_800_to_2500_nm": 20}, "ground_state": {"method": "r²SCAN", "program": "dft", "energy_above_hull_meV_per_atom": 0, "magnetic_order": "none"}, "notes_on_the_results": {"notes": ["The free electrons' plasma energy is 4.89 eV (5.6 across c and 3.1 along c). The plasmon is given for light polarised across c, where the crystal conducts best. That polarisation's ε₁ first rises through zero at 1.77 eV, but with an ε₂ of 9.5 that is too damped to count as a plasmon. The lowest zero that is sharp, or has little loss, is the plasmon at 20.47 eV.", "Up to 8 eV, the mean ε₂ of the transitions between bands has local peaks of 24 at 1.1 eV, 18 at 2.3 eV and 8.6 at 4.3 eV. For light polarised across c, the ε₂ of the transitions between bands is already over 1 at 0.3 eV, the lowest energy that is looked at, so no onset is given. A clear window, in which it stays under 1 just above the plasmon, is looked for only where the plasmon lies under 5 eV.", "At 633 nm, depending on the polarisation, it reflects 39% across c and 44% along c, a contrast of 5 points.", "Between 0.5 and 5 eV, a small sphere of it in water absorbs with its most prominent peak at 3.68 eV, where its cross-section for each volume is 39 μm² per μm³ and ε is 0.54 + 6.6i for the polarisation that absorbs most. By 5 eV that cross-section has risen further, to 47. The sphere's plasmon needs ε₁ near −3.5 and a small ε₂.", "From 6.33 eV to 6.94 eV, ε₁ is negative for one polarisation and positive for another, and that is the widest of several such stretches. But to count as hyperbolic it has to be larger in size than ε₂ in both, and no such range is 0.05 eV wide. Within that stretch it comes nearest at 6.65 eV, where ε is 0.47 + 8.3i across c and −0.44 + 7.7i along c."]}, "run_times": {"this_property": ["r²SCAN single point with independent-particle optics (7 atoms, 500 k-points, 48 empty bands, k·p interpolation between the k-points): 12 min on 4 vCPUs (AMD EPYC)."]}}